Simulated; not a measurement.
{"formula": "VMo5Al2", "space_group": "P-4m2", "property": "orbital make-up of the electronic states", "method": {"name": "r²SCAN, with Löwdin's projections of the states", "program": "our DFT code", "known_error": "In our tests on 61 crystals, our DFT code and VASP agreed within 0.05 eV on a centre and 1 point on a share nine times in ten, but another choice of orbitals often changes a share by 10 to 60% of itself, and typically moves a centre by 0.1 eV, or by 0.3 for an early metal's d and 0.7 for a metal's p."}, "notes": ["Our DFT code projects the states on free atoms' orbitals, made orthogonal by Löwdin's method, and our own script averages over energy, so counts and shares are approximate.", "A shell's centre is the mean energy of the middle 80% of its filled states, over all its element's atoms, and its marks are the means around their 10% and 90% points. Its count includes its share of the bonds, so a formally empty shell has one too.", "Energies are from the Fermi level, and states are counted down to −17 eV. A shell may have gaps between its marks, so its centre is a mean and needn't be a level. Weight in a distant band can pull a mark far out, and the centre too.", "Densities of states are of both spins, and are converged to about 5%, except beside narrow peaks and in dips. Those at the Fermi level are averaged over about 0.1 eV, so beside a steep edge they take in its tail.", "The rest of the states lies in shells that aren't named, such as most elements' outer s, or in no orbital, as between the atoms. Most metals' empty p shells aren't projected on, so their neighbours' counts and shares take in part of that weight."], "structure": {"cell": {"a": 4.939, "c": 4.878}, "sites": [["V", "1a", 0, 0, 0], ["Mo", "1d", 0, 0, 0.5], ["Mo", "4k", 0.2495, 0.5, 0.2516], ["Al", "2g", 0, 0.5, 0.7554]], "relaxed_in": "r²SCAN", "starting_structure": "a calculated one from the Open Quantum Materials Database"}, "values": {"filled_shells": {"V 3d": {"electrons_per_atom": 3.9, "centre_eV": -1.69, "lower_mark_eV": -3.7, "upper_mark_eV": -0.4}, "Mo 4d": {"electrons_per_atom": 5.3, "centre_eV": -2.48, "lower_mark_eV": -4.6, "upper_mark_eV": -0.7}, "Al 3p": {"electrons_per_atom": 2.2, "centre_eV": -3.02, "lower_mark_eV": -5.0, "upper_mark_eV": -0.9}}, "states_at_the_fermi_level_per_eV_per_atom": 0.3, "mean_states_per_eV_per_atom_in_ranges_from_the_fermi_level": {"−1.5 to 0 eV": 0.95, "−0.3 to 0 eV": 0.31, "0 to 0.3 eV": 0.38, "0 to 1.5 eV": 0.53}, "shares_at_the_fermi_level_percent": {"Mo 4d": 70, "V 3d": 21, "Al 3p": 5, "the rest": 4}, "states_at_the_fermi_level_per_eV_per_atom_of_its_element": {"V 3d": 0.51, "Mo 4d": 0.34, "Al 3p": 0.058}}, "ground_state": {"method": "r²SCAN", "program": "our DFT code", "energy_above_hull_meV_per_atom": 0, "magnetic_order": "none"}, "notes_on_the_results": {"notes": ["Within 1.5 eV of the Fermi level the density of states, per eV and atom and averaged over about 0.1 eV, is highest (1.54) at −0.75 eV. It stays above half of that from −1.43 to −0.53 eV. Within 1.5 eV of the Fermi level it is lowest (0.28) at −0.10 eV."]}, "run_times": {"this_property": ["Our DFT code, r²SCAN single point with density of states (8 atoms, 7×7×7 k-mesh, 2,366-point k-mesh for the density of states): 58 s on 4 vCPUs (AMD EPYC)."]}}